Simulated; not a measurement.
{"formula": "C8H5BrO3", "space_group": "P2_1/c", "property": "Bader charges", "method": {"name": "r²SCAN+rVV10, with Bader's analysis of the density", "program": "our DFT code", "known_error": "In our tests on over 100 crystals, our DFT code's and VASP's mean charges of an element differed by 0.01 e in the median, and by about 0.3 e at most, in perchlorates, where our DFT code's match a calculation with all the electrons."}, "notes": ["Sites are numbered by element in the order of the structure's list, and are given only where an element's atoms differ by 0.05 e or more.", "A Bader charge is not an oxidation state: in a salt it's usually smaller, and in an alloy it also counts how the atoms share the space.", "Our own script averages the atoms' charges, and gives any maximum of the density on a bond between two like atoms of a non-metal or metalloid to those atoms.", "The remaining notes are on the crystal's structure and ground state.", "In a crystal of molecules, the gap in r²SCAN+rVV10 was typically 35 to 45% narrower than by G₀W₀ in our tests."], "values": {"mean_charges_e": {"C": 0.32, "H": 0.22, "O": -1.19, "Br": -0.03}, "charges_of_unlike_sites_e": {"C1": 0.0, "C2": 0.01, "C3": 0.62, "C4": 1.02, "C5": -0.07, "C6": -0.01, "C7": 0.0, "C8": 0.96, "H1": 0.13, "H2": 0.65, "H3": 0.07, "H4": 0.14, "H5": 0.09}, "mean_basin_volumes_Å3": {"C": 8.9, "H": 5.0, "O": 16.8, "Br": 33.7}}, "structure": {"cell": {"a": 7.408, "b": 3.861, "c": 25.715, "beta": 101.52}, "sites": [["C", "4e", 0.0266, 0.1101, 0.3715], ["C", "4e", 0.0393, 0.7049, 0.0833], ["C", "4e", 0.0843, 0.0942, 0.6676], ["C", "4e", 0.2076, 0.2313, 0.3644], ["C", "4e", 0.212, 0.5997, 0.0766], ["C", "4e", 0.2627, 0.1923, 0.661], ["C", "4e", 0.3246, 0.0967, 0.615], ["C", "4e", 0.379, 0.1019, 0.2014], ["H", "4e", 0.048, 0.1358, 0.9461], ["H", "4e", 0.1181, 0.1708, 0.2329], ["H", "4e", 0.2571, 0.1196, 0.3303], ["H", "4e", 0.459, 0.1848, 0.6098], ["H", "4e", 0.5131, 0.0196, 0.1934], ["O", "4e", 0.0192, 0.193, 0.7098], ["O", "4e", 0.2995, 0.0554, 0.8932], ["O", "4e", 0.3319, 0.0148, 0.243], ["Br", "4e", 0.2949, 0.7369, 0.0147]], "relaxed_in": "r²SCAN+rVV10", "starting_structure": "a measured one from the Crystallography Open Database"}, "ground_state": {"method": "r²SCAN+rVV10", "program": "our DFT code", "energy_above_hull_meV_per_atom": 284, "magnetic_order": "none"}, "notes_on_the_results": {"notes": ["The remaining notes are on the crystal's structure and ground state.", "Its volume ends 5% smaller than in the measured structure from which it began. The calculation leaves out thermal and zero-point expansion."]}, "run_times": {"this_property": ["Our DFT code, r²SCAN+rVV10 single point with Bader charges (68 atoms, 56 k-points): 62 s on 16 vCPUs (Intel Xeon)."]}}